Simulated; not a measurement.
{"formula": "Ti2VNi12Al", "space_group": "P-6m2", "property": "plasma frequency and Fermi velocity", "method": {"name": "r²SCAN", "program": "The DFT code and BoltzTraP2 26.3.1", "known_error": "In our tests on 28 metals, its plasma frequencies missed the measured ones by 13% in the median and were mostly too high, most of all in the magnets Fe and FeSn, at 1.7 and 2.6 times the measured."}, "notes": ["BoltzTraP2 interpolated the bands from 259 irreducible k-points. The sums over the Fermi surface are at 300 K, without spin–orbit coupling. The plasma frequency is Drude's, unscreened. All electrons are taken to have one mean free path λ, which isn't calculated. Correlations that make electrons heavier are left out."], "values": {"plasma_frequency_eV": 1.6, "rms_fermi_velocity_1e5_m_per_s": 2.42, "resistivity_times_mean_free_path_1e-16_ohm_m2": 58.5, "lowest_plasma_frequency_eV": 1.49, "highest_plasma_frequency_eV": 1.8, "resistivity_times_mean_free_path_along_best_axis_1e-16_ohm_m2": 41.3, "resistivity_times_mean_free_path_along_worst_axis_1e-16_ohm_m2": 73.9}, "structure": {"cell": {"a": 5.019, "c": 8.161}, "sites": [["Ti", "2g", 0, 0, 0.251], ["V", "1c", "1/3", "2/3", 0], ["Ni", "3j", 0.828, 0.172, 0], ["Ni", "3k", 0.1721, 0.8279, 0.5], ["Ni", "6n", 0.4982, 0.5018, 0.2467], ["Al", "1f", "2/3", "1/3", 0.5]], "relaxed_in": "r²SCAN", "starting_structure": "a calculated one, made by putting other elements into a structure from the Materials Project or the Crystallography Open Database and relaxing it with the learned potential PET-OMat"}, "ground_state": {"method": "r²SCAN", "program": "dft", "energy_above_hull_meV_per_atom": 5, "magnetic_order": "none"}, "notes_on_the_results": {"notes": ["The plasma frequency is 1.49 eV in the ab plane and 1.80 along c, with a root mean square of 1.60. On their own k-mesh, these sums have 0.19 states per eV and atom at the Fermi level.", "The resistivity times λ is 73.9 × 10⁻¹⁶ Ω m² in the ab plane and 41.3 along c, with a harmonic mean of 58.5."]}, "run_times": {"this_property": ["r²SCAN single point with band energies (16 atoms, 320 k-points, bands at 48 k-points): 38 s on 4 vCPUs (AMD EPYC).", "r²SCAN single point with band energies, 4 runs (16 atoms, 320 k-points): from 19 s (bands at 105 k-points) to 50 s (bands at 320 k-points) on 16 vCPUs, summing to 2.2 min.", "BoltzTraP2, band interpolation and Boltzmann transport, 3 runs (16 atoms): from 4 s (10 bands, 48 irreducible k-points) to 4 s (11 bands, 259 irreducible k-points) on 4 vCPUs (Intel Xeon), summing to 12 s.", "Together these used 38 vCPU-minutes."]}}